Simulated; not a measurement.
{"defect": "a vacancy of O", "place": "2.6 Å into the amorphous SiO₂ from interface 4, the lower (001) face of Si under SiO₂", "stack": "Al₂O₃/SiO₂ on Si(001)", "series": ["the O vacancy in a stack of Al₂O₃/SiO₂ on Si(001), by its depth at interface 4, the lower (001) face of Si under SiO₂"], "model": "The clean cell has 283 atoms and is 10.9 × 10.9 Å in the plane. It repeats 16 Å of Si, 5 Å of amorphous SiO₂, 10 Å of amorphous Al₂O₃ and 5 Å of amorphous SiO₂, with no vacuum. The cell is a periodic stack of 16 Å of Si(001), at its own r²SCAN lattice in the plane, and 10 Å of amorphous Al₂O₃, of about 3.2 g/cm³, with 5 Å of amorphous SiO₂ between them on each side. The channel's two faces have 24 Si–O and 4 Si–H bonds, and 2 Si–Si between their own atoms. The film has just enough oxygen to close every shell. The learned potentials NEP89 and PET-MAD melted the film and cooled it over about 160 ps, with restraints that kept the faces' chosen bonds, the layers and a small dipole, and kept it from crystallising. It was chosen from several such quenches for a clean gap and a weak field in the channel, in r²SCAN. r²SCAN made and undid 12 defects in it, to let it settle, and relaxed its atoms and its period. A real interface has many local structures, and this is only one model.", "method": "Plane-wave PAW DFT in our DFT code, with waves that fade out about a cutoff of 510 eV and end at 561, the one k-point (¼, ¼, ¼) and 0.01 eV of Gaussian smearing. The meta-GGA r²SCAN and the screened hybrid HSE06 each relaxed all the atoms, at a fixed lattice. The learned potential PET-MAD, which knows no charge, relaxed 48 starts near this site and proposed 12 forms. Rough neutral single points, and then the relaxed states' orbitals, suggested which charges could be stable with the Fermi level between about -1.6 and 2.7 eV on HSE06's scale below. No charge past ±4 was tried, nor past ±2 in a cell that differs from the clean one only by an O atom or an added H. r²SCAN relaxed the likeliest forms, and some that were built by rule, with the charge +2, +1 or 0. In each charge that it held, it also relaxed any new form among the lowest two that another learned potential found from those forms and 32 or more distortions. That search had two rounds, whose starts and forms are counted together, repeats included. The second had more and other distortions, and handed up to twice as many forms to r²SCAN. In the end, in the model of the images, one Gaussian and its dipole were replaced, unless that gave a lower energy, by three Gaussian charges of either sign, at the defect's centre and 4 Å above and below it, which add up to its own and are fitted to the far atoms' potential. The forms were then ranked again. HSE06 relaxed the lowest of them and further starts, with the charge +2, +1 or 0. Each charge's lowest state was then solved again, in every functional, with a free spin and a search for lower electronic states. A charge counts only if it stays at the defect. Its periodic images are removed by this study's own solution of Komsa and Pasquarello's model, with a Gaussian charge and a fitted dipole between layers of calculated permittivity, lined up at the far atoms. As a check, HSE06 relaxed each state again in a cell of twice the area, without that search. A layer's band edges are calculated apart, in the same functional on a k-mesh, and lined up by the potential at its inner atoms. They are the bulk material's, and lack a thin layer's confinement, though a monolayer's are those of the lone sheet. A crystal's have r²SCAN's shift from spin–orbit coupling, which nothing else has, and a glass's lie in the tails of its bands. No energy has vibrations or temperature.", "known_errors": "Against 10 measured levels of dangling bonds at Si and SiC under SiO₂, HSE06 was 0.58 eV off on average (28% of the gap). That failed our check, as it did no better between like cases than predicting no change. On Si its +1/0 levels were on average 0.31 eV too low (28%), and its 0/−1 levels 0.13 eV too high (12%). On SiC those of a C adatom over a second-layer C, which may not be the measured centre, were 2.01 eV too high (62%). Against 46 measured levels of main-group defects in bulk crystals, placed in the middle of such stacks' channels, HSE06 gave a value for 43, and was 0.13 eV off on average (7% of the gap). That missed our marks, but beat predicting no change between like cases. Against 24 measured levels of transition metals placed likewise, HSE06 was 0.18 eV off on average (13% of the gap). That passed our check. Against 9 measured levels in insulators, which are less surely assigned, HSE06 gave a value for 7, and was 0.54 eV off on average (8% of the insulator's calculated gap), mostly too low. That missed our marks, but beat predicting no change between like cases. Against 36 measured valence offsets at insulators, HSE06 was 0.73 eV off on average (36% of their size), mostly too low. That missed our marks, but beat predicting no change between like cases. HSE06's isotropic hyperfine couplings were a median of 22% from 9 measured ones. That missed our marks, but beat predicting no change between like cases. This stack's HSE06 barrier for holes from Si into amorphous SiO₂, as a mean over its interfaces, is 0.74 eV (17%) under the median of 4 laboratories' measurements. This stack's HSE06 barrier for electrons from the valence edge of Si into amorphous SiO₂, as a mean over its interfaces, is 0.49 eV (12%) under the median of 2 laboratories' measurements. A 4×4 k-mesh moved r²SCAN's formation energies of seven defects by up to 0.03 eV (about 1%) in a stack on Si that is 12 Å wide, and a Si vacancy's by 0.18 eV (about 5%) in one of 11 Å. The search for forms had one round unless the method says two, and it can miss a lower one, above all in a glass. After one round, a harder search put some charge over 0.1 eV lower in r²SCAN in 18 of 70 random defects, by 0.55 eV on average (19% of those formation energies) and up to 1.3. After two, a third round did so in 8 of 50 others, by 0.47 eV on average (23% of those formation energies) and up to 1.0. A state with fewer than two unpaired electrons had our DFT code's light search for lower electronic states, and its standard one lowered none of 180 such states. In 139 defects, VASP's r²SCAN levels on the same structures differed by 0.02 eV on average (0.8% of the first layer's HSE06 gap).", "notes": ["In HSE06's charge +2 and +1 a neighbouring H has moved into the vacant site and left its own, which makes another defect. So a level between such a charge and another joins two different defects.", "In HSE06's charge +2 and +1 one of the stack's own H atoms has left its bond (Si8–H118), which makes another defect. Its energy and levels include that reaction.", "The defect may have further levels in its own layer's wider gap, since a charge whose orbital lies in the bands of Si can't be kept on it here.", "At a level outside the gap of Si, one of the two charges would in time give its carrier to those bands. It stays at the defect here, since this thin cell's gap is wider or its own atoms hold it.", "In the cell of twice the area, the stack rearranged far from the defect in charge +2 and +1, so that gives no check."], "conventions": "Edges, levels and orbitals count from each functional's own valence edge of Si, where that layer comes nearest to the defect. A formation energy has the Fermi level there, and exchanges atoms with O₂ molecules. Atoms keep their numbers in the clean stack. The near atoms' places count from the defect's centre, with z across the layers. Each is at its periodic image nearest that, so a bond may cross the cell's edge. An IAO charge is an atom's charge in our DFT code's intrinsic atomic orbitals. A distortion includes any shift of whole layers against each other, which so small a cell can exaggerate.", "the_site_in_the_clean_stack_in_HSE06": {"atoms": [{"atom": "O135", "bonds_angstrom": ["Si 1.617", "Si 1.636"], "bond_angles_degrees": [117.1], "iao_charge": -0.9}], "distances_between_its_neighbours_angstrom": [2.78]}, "band_edges_eV": {"HSE06": {"Si": {"valence": 0.0, "conduction": 1.13}, "amorphous Al₂O₃": {"valence": -3.17, "conduction": 2.27}, "amorphous SiO₂": {"valence": -3.65, "conduction": 3.82}}, "HISS": {"Si": {"valence": 0.0, "conduction": 1.41}, "amorphous Al₂O₃": {"valence": -3.65, "conduction": 2.86}, "amorphous SiO₂": {"valence": -4.16, "conduction": 4.39}}, "TASK": {"Si": {"valence": 0.0, "conduction": 1.0}, "amorphous Al₂O₃": {"valence": -2.86, "conduction": 3.26}, "amorphous SiO₂": {"valence": -3.41, "conduction": 5.09}}, "r²SCAN": {"Si": {"valence": 0.0, "conduction": 0.76}, "amorphous Al₂O₃": {"valence": -2.57, "conduction": 1.8}, "amorphous SiO₂": {"valence": -3.05, "conduction": 3.31}}, "G₀W₀ from HSE06, in the bulk crystal, on HSE06's scale, with no like correction to the defect's levels": {"known_error": "G₀W₀'s edges aren't shown to be better than the hybrids'. It has no vertex terms or vibrations, its gap of Si is 1.41 eV, or 26% over the 1.12 measured at room temperature, and a start from r²SCAN made seven crystals' gaps 6 to 15% narrower.", "Si": {"valence": -0.55, "conduction": 0.86}}}, "lowest held charges as the Fermi level rises through the gap of Si": {"HSE06": ["0"], "HISS": ["0"], "TASK": ["0"], "r²SCAN": ["0"]}, "charge_transition_levels": [{"charges": "+2/+1", "eV": {"HSE06": 0.27, "HISS": 0.39, "TASK": -0.04, "r²SCAN": -0.01}, "against Si": {"in the gap": ["HSE06", "HISS"], "under the valence edge": ["TASK", "r²SCAN"]}, "in_HSE06": {"both_charges_can_be_the_lowest": false, "from the edges of Si, eV": {"over_valence": 0.27, "under_conduction": 0.86}, "from the edges of amorphous Al₂O₃, eV": {"over_valence": 3.44, "under_conduction": 2.0}, "from the edges of amorphous SiO₂, eV": {"over_valence": 3.92, "under_conduction": 3.55}, "at the fixed atoms of charge +2": {"vertical_level_eV": 0.65, "relaxation_energy_eV": 0.38}}}, {"charges": "+2/0", "eV": {"HSE06": -0.2, "HISS": -0.03, "TASK": -0.54, "r²SCAN": -0.43}, "against Si": {"under the valence edge": ["HSE06", "HISS", "TASK", "r²SCAN"]}, "in_HSE06": {"both_charges_can_be_the_lowest": true, "note": "The two charges differ in their bonds, so the distortion and any relaxation energy include that rebonding, which may have a barrier.", "from the edges of Si, eV": {"over_valence": -0.2, "under_conduction": 1.32}, "from the edges of amorphous Al₂O₃, eV": {"over_valence": 2.97, "under_conduction": 2.47}, "from the edges of amorphous SiO₂, eV": {"over_valence": 3.45, "under_conduction": 4.02}}}, {"charges": "+1/0", "eV": {"HSE06": -0.66, "HISS": -0.45, "TASK": -1.04, "r²SCAN": -0.84}, "against Si": {"under the valence edge": ["HSE06", "HISS", "TASK", "r²SCAN"]}, "in_HSE06": {"both_charges_can_be_the_lowest": false, "note": "The two charges differ in their bonds, so the distortion and any relaxation energy include that rebonding, which may have a barrier.", "from the edges of Si, eV": {"over_valence": -0.66, "under_conduction": 1.79}, "from the edges of amorphous Al₂O₃, eV": {"over_valence": 2.5, "under_conduction": 2.93}, "from the edges of amorphous SiO₂, eV": {"over_valence": 2.99, "under_conduction": 4.48}}}], "U = E(q+1) + E(q−1) − 2E(q), in eV, by q": {"+1": {"HSE06": -0.93, "HISS": -0.85, "TASK": -1.0, "r²SCAN": -0.82}}, "charge_states": [{"charge": "+2", "formation_energy_eV": {"HSE06": 5.9, "HISS": 5.98, "r²SCAN": 6.52}, "in_HSE06": {"net_spin_moment_mu_B": 0, "atoms": [{"atom": "Si244", "bonds_angstrom": {"O203": 1.586, "O192": 1.587, "O119": 1.633, "O263": 1.701}, "bond_angles_degrees": [102.5, 106.4, 107.8, 108.2, 113.4, 117.4], "iao_charge": 1.78, "iao_charge_in_the_clean_stack": 1.82}, {"atom": "Si124", "bonds_angstrom": {"H118": 1.468, "O269": 1.627, "O113": 1.628, "O251": 1.678}, "bond_angles_degrees": [104.3, 107.1, 107.9, 109.0, 110.2, 118.2], "iao_charge": 1.54, "iao_charge_in_the_clean_stack": 1.8}, {"atom": "Si8", "bonds_angstrom": {"O110": 1.616, "Si14": 2.293, "Si11": 2.295}, "bond_angles_degrees": [115.4, 116.1, 123.2], "iao_charge": 0.84, "iao_charge_in_the_clean_stack": 0.68}, {"atom": "H118", "bonds_angstrom": {"Si124": 1.468}, "iao_charge": -0.16, "iao_charge_in_the_clean_stack": -0.09}, {"atom": "Al201", "bonds_angstrom": {"O202": 1.721, "O278": 1.741, "O122": 1.759, "O259": 1.769}, "bond_angles_degrees": [89.0, 108.7, 112.3, 114.1, 114.7, 117.0], "iao_charge": 1.36, "iao_charge_in_the_clean_stack": 1.33}, {"atom": "O263", "bonds_angstrom": {"Si244": 1.701, "Al196": 1.855, "Al242": 2.042}, "bond_angles_degrees": [113.0, 117.3, 128.3], "iao_charge": -0.86, "iao_charge_in_the_clean_stack": -0.9}], "distances_across_the_defect_angstrom": {"Si244–Si124": 3.87}, "new_bonds_angstrom": {"H118–Si124": 1.47, "Si244–O263": 1.7}, "broken_bonds_angstrom": {"Si8–H118": 3.62, "Al201–O263": 3.2}, "largest_move_of_a_host_atom_angstrom": {"within 5 Å": 2.95, "beyond": 0.47}, "localised_orbitals": [{"eV": 0.66, "spin": "both", "filling": 0.0, "share_on_the_near_atoms": 0.46, "largest_shares": {"Si8": 0.36}}], "included_correction_for_periodic_images_eV": 0.31, "near_atoms_angstrom": {"H118": [0.11, -0.23, 0.29], "Si124": [1.5, 0.24, 0.4], "O251": [2.09, 0.42, -1.16], "O269": [1.53, 1.75, 1.02], "O203": [-0.6, 1.54, -2.1], "O119": [0.31, -1.03, -2.49], "Si244": [-0.88, 0.08, -2.65], "O113": [2.3, -0.73, 1.42], "O192": [-2.17, -0.48, -1.92], "O110": [-1.85, 0.3, 2.49], "Al153": [2.23, -1.2, -2.35], "O108": [0.75, -2.5, 2.5], "Si3": [1.9, -1.4, 2.87], "Al257": [2.62, 2.06, -1.68], "Si8": [-0.93, 1.24, 3.43], "O117": [-3.4, -1.36, 1.17], "Si208": [-0.05, 2.83, -2.91], "Si11": [0.91, 0.21, 4.33], "O263": [-1.41, 0.27, -4.25], "O259": [-0.29, 2.64, -4.55], "Al196": [-0.14, -0.24, -5.5], "Si14": [-1.96, 3.04, 4.41], "Al242": [-3.4, 0.61, -4.54], "O278": [-3.11, 2.62, -4.11], "Al201": [-1.84, 3.33, -5.06], "O202": [-1.85, 5.04, -5.22], "O122": [-2.15, 3.2, -6.79]}}, "higher_forms_without_the_electronic_search": {"r²SCAN": [{"eV_higher": 0.89, "net_spin_moment_mu_B": 0, "new_bonds_angstrom": {"Si124–O150": 1.78, "Si244–O263": 1.7}, "broken_bonds_angstrom": {"Al201–O263": 3.18}}, {"eV_higher": 1.26, "net_spin_moment_mu_B": 0, "new_bonds_angstrom": {"Si244–O263": 1.7}, "broken_bonds_angstrom": {"Al201–O263": 3.22}}]}}, {"charge": "+1", "formation_energy_eV": {"HSE06": 6.17, "HISS": 6.37, "r²SCAN": 6.51}, "in_HSE06": {"net_spin_moment_mu_B": 1, "atoms": [{"atom": "Si244", "bonds_angstrom": {"O192": 1.585, "O203": 1.59, "O119": 1.634, "O263": 1.705}, "bond_angles_degrees": [102.1, 105.9, 108.0, 108.3, 112.7, 118.5], "iao_charge": 1.78, "iao_charge_in_the_clean_stack": 1.82}, {"atom": "Si124", "bonds_angstrom": {"H118": 1.468, "O269": 1.619, "O113": 1.619, "O251": 1.697}, "bond_angles_degrees": [100.9, 105.9, 109.7, 110.3, 111.4, 118.4], "iao_charge": 1.53, "iao_charge_in_the_clean_stack": 1.8}, {"atom": "Si8", "bonds_angstrom": {"O110": 1.659, "Si14": 2.333, "Si11": 2.347}, "bond_angles_degrees": [108.7, 110.3, 110.8], "iao_charge": 0.52, "iao_charge_in_the_clean_stack": 0.68}, {"atom": "H118", "bonds_angstrom": {"Si124": 1.468}, "iao_charge": -0.16, "iao_charge_in_the_clean_stack": -0.09}, {"atom": "Al201", "bonds_angstrom": {"O202": 1.722, "O278": 1.74, "O122": 1.761, "O259": 1.772}, "bond_angles_degrees": [89.0, 109.0, 112.1, 113.7, 115.4, 116.5], "iao_charge": 1.36, "iao_charge_in_the_clean_stack": 1.33}, {"atom": "O263", "bonds_angstrom": {"Si244": 1.705, "Al196": 1.852, "Al242": 2.038}, "bond_angles_degrees": [113.0, 116.9, 128.6], "iao_charge": -0.86, "iao_charge_in_the_clean_stack": -0.9}], "distances_across_the_defect_angstrom": {"Si244–Si124": 3.89}, "new_bonds_angstrom": {"H118–Si124": 1.47, "Si244–O263": 1.71}, "broken_bonds_angstrom": {"Si8–H118": 3.31, "Al201–O263": 3.18}, "largest_move_of_a_host_atom_angstrom": {"within 5 Å": 2.88, "beyond": 0.72}, "hirshfeld_spins": {"Si8": 0.56}, "hyperfine_couplings_MHz": [{"atom": "Si8", "isotope": "Si-29", "isotropic": -484.0, "principal_values": [-616.0, -419.9, -416.0]}, {"atom": "O110", "isotope": "O-17", "isotropic": -40.8, "principal_values": [-55.3, -34.0, -33.1]}, {"atom": "Si14", "isotope": "Si-29", "isotropic": -30.2, "principal_values": [-43.0, -24.7, -22.8]}, {"atom": "Si11", "isotope": "Si-29", "isotropic": -29.1, "principal_values": [-41.7, -23.7, -22.0]}], "included_correction_for_periodic_images_eV": -0.04, "near_atoms_angstrom": {"H118": [0.12, -0.13, 0.28], "Si124": [1.52, 0.29, 0.41], "O251": [2.11, 0.42, -1.18], "O269": [1.63, 1.83, 0.9], "O119": [0.31, -1.0, -2.49], "O203": [-0.62, 1.58, -2.11], "Si244": [-0.88, 0.11, -2.64], "O113": [2.29, -0.68, 1.44], "O192": [-2.17, -0.46, -1.93], "O110": [-1.88, 0.3, 2.41], "Al153": [2.24, -1.17, -2.33], "Si8": [-0.82, 1.41, 3.06], "O108": [0.77, -2.48, 2.51], "Si3": [1.88, -1.34, 2.91], "Al257": [2.64, 2.08, -1.66], "O117": [-3.4, -1.42, 1.19], "Si208": [-0.03, 2.84, -2.92], "Si11": [0.8, 0.26, 4.3], "O263": [-1.41, 0.28, -4.26], "O259": [-0.28, 2.62, -4.56], "Al196": [-0.14, -0.24, -5.5], "Si14": [-1.94, 2.94, 4.41], "Al242": [-3.4, 0.61, -4.54], "O278": [-3.1, 2.62, -4.1], "Al201": [-1.83, 3.33, -5.06], "O202": [-1.84, 5.04, -5.21], "O122": [-2.14, 3.2, -6.78]}}, "higher_forms_without_the_electronic_search": {"r²SCAN": [{"eV_higher": 0.64, "net_spin_moment_mu_B": 1, "new_bonds_angstrom": {"Si244–O263": 1.71}, "broken_bonds_angstrom": {"Al201–O263": 3.18}}, {"eV_higher": 1.08, "net_spin_moment_mu_B": 1, "new_bonds_angstrom": {"Si244–O263": 1.71}, "broken_bonds_angstrom": {"Al201–O263": 3.21}}]}}, {"charge": "0", "formation_energy_eV": {"HSE06": 5.5, "HISS": 5.92, "r²SCAN": 5.67}, "in_HSE06": {"net_spin_moment_mu_B": 0, "atoms": [{"atom": "Si244", "bonds_angstrom": {"O203": 1.614, "O192": 1.616, "O119": 1.653, "Si124": 2.351}, "bond_angles_degrees": [94.0, 99.4, 102.9, 103.8, 110.7, 144.3], "iao_charge": 1.37, "iao_charge_in_the_clean_stack": 1.82}, {"atom": "Si124", "bonds_angstrom": {"O113": 1.615, "O269": 1.625, "O251": 1.679, "Si244": 2.351}, "bond_angles_degrees": [79.6, 101.3, 107.9, 116.9, 118.0, 127.0], "iao_charge": 1.39, "iao_charge_in_the_clean_stack": 1.8}], "distances_across_the_defect_angstrom": {"Si244–Si124": 2.35}, "new_bonds_angstrom": {"Si124–Si244": 2.35}, "largest_move_of_a_host_atom_angstrom": {"within 5 Å": 0.31, "beyond": 0.21}, "included_correction_for_periodic_images_eV": 0.0, "near_atoms_angstrom": {"Si124": [1.41, 0.29, 0.15], "Si244": [-0.26, -0.13, -1.45], "O113": [1.93, -0.72, 1.3], "O269": [1.57, 1.8, 0.72], "O192": [-1.82, -0.48, -1.65], "O119": [0.53, -1.43, -2.1], "O251": [2.32, 0.36, -1.26], "O203": [-0.15, 1.15, -2.42], "H118": [-0.39, 2.22, 1.86], "O110": [-1.95, 0.35, 2.41], "Si8": [-0.93, 1.5, 3.03], "Si3": [1.69, -1.32, 2.83], "O108": [0.61, -2.51, 2.52], "Al153": [2.37, -1.34, -2.4], "Al257": [2.82, 2.06, -1.62], "Si208": [0.17, 2.69, -2.77], "O117": [-3.53, -1.28, 1.19]}}, "change of HSE06's formation energy in a cell of twice the area, eV": 0.02, "higher_forms_without_the_electronic_search": {"r²SCAN": [{"eV_higher": 2.06, "net_spin_moment_mu_B": 0, "new_bonds_angstrom": {"Si244–O263": 1.73, "Al257–O269": 2.11}, "broken_bonds_angstrom": {"Al201–O263": 3.16}}]}}], "to_add_to_HSE06's_formation_energies_eV": {"with O from amorphous SiO₂ that is in equilibrium with the element Si": -4.29}, "agreement_of_the_functionals": {"formation_energies_of_one_sign": "3 of 3"}, "run_times": ["r²SCAN relaxation in our DFT code (283 atoms): 108 s on 16 vCPUs (AMD EPYC).", "search of the defect's forms with the learned potential PET-MAD, 2 runs (282 atoms): 238 to 325 s each on 16 vCPUs (Intel Xeon).", "r²SCAN single point with a search for lower states in our DFT code (283 atoms): 109 s on 16 vCPUs (AMD EPYC).", "r²SCAN rough single points on the proposed forms in our DFT code, 2 runs (282 atoms): 73 to 154 s each on 16 vCPUs (AMD EPYC 9755).", "r²SCAN relaxation in our DFT code, 18 runs (282 to 283 atoms): 12 to 23 s each on one H100.", "relaxations with a learned potential, and not DFT, 6 runs (282 atoms): 6 to 16 s each on one shared H100.", "r²SCAN single point with a search for lower states in our DFT code, 6 runs (282 atoms): 12 to 25 s each on one H100.", "HSE06 relaxation in our DFT code (283 atoms): 501 s on 16 vCPUs (AMD EPYC).", "HSE06 single point with a search for lower states in our DFT code, 5 runs (282 to 283 atoms): 38 to 121 s each on one H100.", "HSE06 relaxation in our DFT code, 6 runs (282 to 565 atoms): 18 to 115 s each on one H100.", "HISS single point with a search for lower states in our DFT code, 3 runs (282 atoms): 52 to 53 s each on one H100.", "HISS single point with a search for lower states in our DFT code (283 atoms): 63 s on one H200.", "TASK single point with a search for lower states in our DFT code, 3 runs (282 atoms): 12 to 15 s each on one H100.", "TASK single point with a search for lower states in our DFT code (283 atoms): 126 s on 16 vCPUs (AMD EPYC).", "HSE06 single point with a search for lower states in our DFT code (282 atoms): 1,124 s on 32 vCPUs (AMD EPYC 9755).", "HSE06 relaxation in our DFT code (566 atoms): 55 s on one H200."]}